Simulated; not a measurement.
{"formula": "Ca2InSbO6", "space_group": "C2/m", "property": "relaxed structure and formation energy", "method": {"name": "r²SCAN", "program": "dft", "known_error": "On oxides and halides in our tests, it missed measured formation enthalpies by 0.07 eV per atom and volumes by 1% on average. Its competing phases and elements may have used any of our builds. Put on one zero, their energies agreed within 0.13 meV per atom in nine of ten, but about one magnetic run in fifty ended in another state."}, "notes": ["A learned potential took the relaxation's first steps, and DFT finished it. No distortion of lower symmetry was looked for, except any that an order of spins or orbitals brings, so the crystal may be unstable against one.", "The values with spin–orbit coupling rest on a further run, with no atom moved. All the others leave it out.", "The hull is built from a list of measured and predicted phases of these elements, in the same method. Most of those were relaxed by a learned potential and then loosely by DFT, which in a few left the potential's cell as it was.", "A label such as O1 counts that element's sites, in the structure's order.", "The gap in r²SCAN is typically 20 to 30% too narrow, by our tests."], "caution": "Some of these results are doubtful; see the notes after them.", "values": {"formation_energy_eV_per_atom": -2.408, "energy_above_hull_meV_per_atom": 32, "cohesive_energy_eV_per_atom": 5.02, "band_gap_eV": 2.93, "gap_is_direct": false, "least_direct_gap_eV": 3.12, "density_g_per_cm3": 5.42, "volume_Å3_per_atom": 12.64, "magnetic_order": "none", "formation_energy_with_spin_orbit_eV_per_atom": -2.403, "band_gap_with_spin_orbit_eV": 2.94, "least_direct_gap_with_spin_orbit_eV": 3.13, "dimensions_of_bonding": 3, "is_polar": false, "nearest_neighbours_Å": {"Sb–O": 1.98, "In–O": 2.13, "Ca–O": 2.31}, "neighbours": {"Ca": "7 O (5 at 2.31 to 2.43 and 2 at 2.93 Å) [4 more O at 3.21 to 3.29 Å]", "In": "6 O (4 at 2.13 and 2 at 2.18 Å) [InO₆ octahedron, angles 86 to 94°]", "Sb": "6 O (4 at 1.98 and 2 at 1.99 Å) [SbO₆ octahedron]", "O1": "1 Sb at 1.99 Å, 1 In at 2.18 Å and 3 Ca (1 at 2.31 and 2 at 2.93 Å)", "O2": "1 Sb at 1.98 Å, 1 In at 2.13 Å (Sb–O–In 151°) and 2 Ca at 2.40 and 2.43 Å"}, "shortest_distances_of_other_pairs_Å": {"Ca–Sb": 3.33, "Ca–In": 3.35, "Ca–Ca": 3.81, "In–Sb": 3.98}, "lowest_mixture_of_other_formulas": [{"formula": "Ca2Sb2O7", "space_group": "Imma", "share_of_atoms": 0.55, "formation_energy_eV_per_atom": -2.36, "structure_is_from": "the Materials Project"}, {"formula": "CaIn2O4", "space_group": "Pnma", "share_of_atoms": 0.35, "formation_energy_eV_per_atom": -2.264, "structure_is_by_analogy": true}, {"formula": "CaO", "space_group": "Fm-3m", "share_of_atoms": 0.1, "formation_energy_eV_per_atom": -3.219, "structure_is_from": "the Materials Project"}], "energy_above_that_mixture_meV_per_atom": 5}, "measured": ["Measured on Ca2InSbO6 (P21/c): band gap 4.5 eV (powder, diffuse reflectance)."], "structure": {"cell": {"a": 9.688, "b": 5.649, "c": 5.622, "beta": 124.76}, "sites": [["Ca", "4i", 0.2483, 0, 0.7257], ["In", "2a", 0, 0, 0], ["Sb", "2d", 0, 0.5, 0.5], ["O", "4i", 0.2635, 0, 0.1516], ["O", "8j", 0.0636, 0.257, 0.3256]], "relaxed_in": "r²SCAN", "before_relaxation": {"source": "a calculated one from the Alexandria database", "space_group": "C2/m", "cell": {"a": 9.821, "b": 5.721, "c": 5.67, "beta": 124.55}, "sites": [["Ca", "4i", 0.2486, 0, 0.7234], ["In", "2a", 0, 0, 0], ["Sb", "2d", 0, 0.5, 0.5], ["O", "4i", 0.2645, 0, 0.1487], ["O", "8j", 0.0662, 0.2569, 0.328]]}}, "notes_on_the_results": {"notes": ["Through its 7 O, Ca shares edges with 4 Ca, 3 In and 3 Sb, and corners with 2 Ca, 1 In and 1 Sb. Through its 6 O, In shares edges with 6 Ca, and corners with 2 Ca and 6 Sb. Through its 6 O, Sb shares edges with 6 Ca, and corners with 2 Ca and 6 In.", "The formation energy is relative to fcc Ca, tetragonal In, rhombohedral Sb and O₂ molecules.", "The crystal lies 32 meV per atom above another structure of this formula, one from OQMD in space group P2_1/c. That structure has a formation energy of −2.440 eV per atom and 12.5 Å³ per atom, and is listed with 20 atoms in its primitive cell. On its own mesh of k-points, that structure's gap is 3.2 eV in r²SCAN.", "No moments survive from a start with parallel spins.", "The band gap is indirect, from the zone-boundary point k = (1, 0, 0) to Γ. The least direct gap lies at Γ. Here k is in the reciprocal axes of the conventional cell."]}, "run_times": {"relaxation_and_ground_state": ["The learned potential PET-MAD, first guess at the structure, which DFT may not use (10 atoms): 14 s on 4 vCPUs (AMD EPYC).", "r²SCAN single point, 3 runs (10 atoms): from 7 s (48 k-points) to 14 s (300 k-points) on 4 vCPUs (AMD EPYC), summing to 31 s.", "r²SCAN relaxation (10 atoms, 4×4×4 k-mesh, 5 steps): 12 s on 4 vCPUs (AMD EPYC).", "r²SCAN single point with band energies, 4 runs (10 atoms, 4×4×4 k-mesh): from 7 s (bands at 17 k-points) to 16 s (bands at 142 k-points) on 4 vCPUs (AMD EPYC), summing to 38 s.", "r²SCAN+SOC single point with band energies (10 atoms, 48 k-points, bands at 12 k-points): 7 s on 16 vCPUs (AMD EPYC).", "Together these used 8.2 vCPU-minutes."]}}